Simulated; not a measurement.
{"formula": "C14H20MnN2O10", "space_group": "P-1", "property": "magnetic ground state among collinear orders", "method": {"name": "r²SCAN+rVV10", "program": "dft", "known_error": "On insulators without a U in our tests, it told rightly whether a magnet has a net moment or is an antiferromagnet in 124 of 135, missed measured ordered moments by 0.4 μB on average, and gave an order to 9 of 22 that really have none. Its competing phases and elements may have used any of our builds. Put on one zero, their energies agreed within 0.13 meV per atom in nine of ten, but about one magnetic run in fifty ended in another state."}, "notes": ["The moments are spins alone, and a site's is that within a sphere whose radius is about 0.4 of its atom's shortest bond.", "Without a U, the gap in r²SCAN+rVV10 of a compound with moments on an open d shell can be several times too narrow."], "caution": "Some of these results are doubtful; see the notes after them.", "structure": {"cell": {"a": 5.345, "b": 8.487, "c": 9.933, "alpha": 105.63, "beta": 99.94, "gamma": 103.32}, "sites": [["N", "2i", 0.1396, 0.2749, 0.6188], ["H", "2i", 0.193, 0.2557, 0.8261], ["H", "2i", 0.1869, 0.3509, 0.1266], ["H", "2i", 0.225, 0.8344, 0.3533], ["H", "2i", 0.2637, 0.7905, 0.0615], ["H", "2i", 0.3254, 0.2517, 0.3108], ["H", "2i", 0.4214, 0.3116, 0.0548], ["H", "2i", 0.4338, 0.9657, 0.6188], ["H", "2i", 0.4607, 0.3986, 0.7989], ["H", "2i", 0.4804, 0.9684, 0.1388], ["H", "2i", 0.4986, 0.3765, 0.5784], ["Mn", "1a", 0, 0, 0], ["C", "2i", 0.0736, 0.8694, 0.6804], ["C", "2i", 0.1179, 0.8197, 0.4344], ["C", "2i", 0.1301, 0.4973, 0.84], ["C", "2i", 0.1968, 0.2307, 0.3811], ["C", "2i", 0.2273, 0.891, 0.5793], ["C", "2i", 0.2451, 0.3531, 0.7745], ["C", "2i", 0.294, 0.3004, 0.5273], ["O", "2i", 0.09, 0.5016, 0.226], ["O", "2i", 0.1752, 0.9379, 0.8167], ["O", "2i", 0.2533, 0.2575, 0.0741], ["O", "2i", 0.2712, 0.6009, 0.9606], ["O", "2i", 0.2898, 0.9099, 0.1217]], "relaxed_in": "r²SCAN+rVV10", "starting_structure": "a measured one from the Crystallography Open Database"}, "values": {"magnetic_order": "ferromagnetic", "kind_of_order_is_decided_in_this_method": false, "net_moment_μB_per_formula_unit": 5.0, "magnetisation_T": 0.14, "site_moments_μB": {"Mn": 4.23}, "list_of_orders": [{"order": "spins opposed in all of the Mn–Mn pairs at 5.35 Å, none at 8.49 Å and all at 9.93 Å", "energy_meV_per_magnetic_atom": -0.2}, {"order": "spins opposed in all of the Mn–Mn pairs at 5.35 Å, all at 8.49 Å and all at 9.93 Å", "energy_meV_per_magnetic_atom": -0.2}, {"order": "spins opposed in all of the Mn–Mn pairs at 5.35 Å, all at 8.49 Å and none at 9.93 Å", "energy_meV_per_magnetic_atom": -0.2}, {"order": "spins opposed in all of the Mn–Mn pairs at 5.35 Å, none at 8.49 Å and none at 9.93 Å", "energy_meV_per_magnetic_atom": -0.2}, {"order": "parallel spins", "energy_meV_per_magnetic_atom": 0}]}, "ground_state": {"method": "r²SCAN+rVV10", "program": "dft", "energy_above_hull_meV_per_atom": 147}, "notes_on_the_results": {"notes": ["By their coarse meshes of k-points, the list's energies can be several meV off.", "The lowest orders that were compared lie within 1 meV per magnetic atom of each other, so in this method the crystal would order only below about 10 K, if at all, unless other pairs of spins couple more strongly.", "Its volume ends 7% smaller and its cell's b ends 6% shorter than in the measured structure from which it began. The calculation leaves out thermal and zero-point expansion.", "The magnetic order is undecided, since the lowest states are too close to rank with confidence. One of them has opposed spins and no net moment, and the values are for another.", "No state is clearly lower than this one, of those found from eight collinear starts. The list's distances and energies, per Mn, are from rougher runs with fewer k-points, on the structure relaxed from parallel spins. With the full k-points, and relaxed only where that promised a gain, the best other state lies 0.2 meV per Mn lower. That is so slight that parallel spins are shown by convention. The gap depends on the order: in r²SCAN+rVV10 and on the same k-points, another state, with opposed spins and no net moment, has a gap that is 0.11 eV wider. The list leaves out further states, from 0.0 up.", "Holding a net 1 μB per Mn in place of 5 costs 2.1 eV with no atom moved, so that wasn't relaxed. Holding a net 3 μB per Mn in place of 5 costs 1.8 eV with no atom moved, so that wasn't relaxed."]}}